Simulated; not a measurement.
{"material": "amorphous In₃₃Sn₂₈Al₂₄Mg₁₅ oxide", "family": "amorphous oxide semiconductors", "design": {"base": "In", "second": "Sn", "second_percent": 28, "third": "Al", "third_percent": 24, "fourth": "Mg", "fourth_percent": 15}, "nominal_atomic_percent": {"Al": 9.36, "In": 12.87, "Mg": 5.85, "O": 61.01, "Sn": 10.92}, "method": "One cell of this glass, which learned potentials quenched from the melt and DFT then relaxed. One cell's values scatter about the glass's. Springs kept the hot anions from pairing. So fast a quench leaves more disorder than a real glass has, and the composition may really crystallise or unmix. VASP then calculated the cells in r²SCAN+rVV10 at one k-point, without spin. A cell counts as relaxed if no force is over 0.15 eV/Å. A learned potential proposes how the ions follow a strain or a field, and directions in which it slides are pinned. That can leave one cell's modulus a fifth too high. The moduli are Voigt's averages, an upper bound. Neighbours are counted within 1.32 times the cation's usual distance to its three nearest anions, and their means are over the cations. The mean bond length averages each kind of bond's median. The formation energy is from the elements' crystals and molecules, whose runs had their own cutoff and k-meshes, with no correction. The electrons' responses are plain r²SCAN's. The spectrum is of independent electrons on a finer mesh, with the empty bands raised by HSE06's shift. Tauc's line is fitted where α is 30,000 to 200,000 per cm, and no gap is given where it ends well below the cells' lowest transitions. The index is at 633 nm, from ε∞ in a finite field, with that spectrum's dispersion.", "check_against_measurements": {"summary": "Against measurements on dense films and bulk glasses of oxides and oxynitrides, this method's mean error, and its root-mean-square error in a change, were: density 1% low and 5% (45 cases); Young's modulus 18% low and 21% (29 cases); index 1% high and 3% (34 cases); dielectric constant κ 3% low and 37% (76 cases); Tauc gap 13% low and 23% (31 cases, and 1 with no value). Over amorphous materials of all sorts, they were 1% high and 2% for 50 bond lengths, and 1% high and 13% for 53 coordination numbers. No formation energy or thermal conductivity was compared.", "properties": {"density": {"bar": "met", "least_change_taken_as_resolved": "12%"}, "Young's modulus": {"bar": "missed, with an error in a change of 21% (23% among films), against a bar of 11% and 64% for predicting no change", "least_change_taken_as_resolved": "26%"}, "refractive index": {"bar": "missed, with an error in a change of 4.1% among films, against a bar of 3.5% and 19% for predicting no change", "least_change_taken_as_resolved": "7%"}, "dielectric constant κ": {"bar": "missed, with an error in a change of 37% (45% among films), against a bar of 15% and 90% for predicting no change", "least_change_taken_as_resolved": "57%"}, "mean bond length": {"bar": "missed, with an error in a change of 2.7% among films, against a bar of 2% and 22% for predicting no change", "least_change_taken_as_resolved": "4%"}, "mean coordination number": {"bar": "missed, with an error in a change of 13% (15% among films), against a bar of 10% and 69% for predicting no change", "least_change_taken_as_resolved": "17%"}}}, "atoms_in_the_cell": {"Al": 9, "In": 13, "Mg": 6, "O": 61, "Sn": 11}, "density_g_per_cm3": 5.608, "youngs_modulus_gpa": 130.545, "mean_coordination": 5.359, "mean_bond_length_angstrom": 2.04, "formation_energy_ev_per_atom": -2.231, "static_dielectric_constant": 12.226, "refractive_index": 1.947, "bulk_modulus_gpa": 116.902, "shear_modulus_gpa": 49.679, "electronic_dielectric_constant": 3.646, "hse06_gap_between_levels_at_gamma_ev": 2.763, "failures": [], "structure_from_the_learned_potential": {"cubic_cell_side_angstrom": 10.737, "positions_angstrom": {"Al": [[2.179, 5.996, 2.43], [7.321, 10.003, 6.083], [1.552, 3.838, 1.124], [9.896, 4.508, 10.402], [10.197, 9.261, 5.695], [5.989, 4.452, 4.79], [6.463, 5.259, 8.268], [5.498, 10.243, 4.082], [2.919, 6.152, 10.042]], "In": [[9.043, 4.258, 5.879], [2.828, 1.173, 2.017], [3.501, 9.585, 10.586], [3.683, 4.205, 7.304], [1.583, 3.257, 4.718], [4.381, 8.101, 7.733], [2.36, 8.948, 5.081], [0.64, 9.185, 2.199], [7.643, 8.703, 2.705], [6.014, 0.959, 1.475], [7.243, 9.683, 9.25], [9.809, 1.229, 7.113], [0.374, 9.496, 9.052]], "Mg": [[7.04, 4.027, 10.589], [4.733, 2.259, 9.882], [6.963, 7.327, 5.96], [10.587, 6.871, 3.919], [4.818, 7.27, 3.753], [4.774, 2.031, 4.799]], "O": [[2.42, 5.426, 8.514], [8.394, 2.778, 7.203], [10.398, 5.456, 6.922], [6.769, 8.921, 4.691], [3.096, 7.85, 9.531], [10.231, 0.79, 9.643], [4.173, 9.073, 4.174], [9.641, 5.345, 1.247], [4.309, 0.693, 0.327], [2.447, 9.916, 1.598], [9.636, 5.997, 9.571], [2.261, 4.81, 5.83], [5.479, 8.733, 9.963], [9.137, 2.455, 2.429], [7.548, 3.737, 4.412], [0.735, 3.873, 10.193], [6.19, 3.526, 8.794], [7.771, 0.26, 7.614], [0.329, 8.519, 0.219], [0.556, 7.602, 8.191], [9.541, 5.333, 4.131], [0.508, 9.928, 4.286], [1.35, 4.443, 2.84], [9.862, 0.01, 2.058], [1.009, 1.961, 0.905], [5.549, 3.459, 6.238], [7.014, 5.882, 9.821], [3.115, 2.662, 8.866], [1.016, 1.915, 7.622], [3.188, 9.882, 6.841], [6.064, 0.594, 5.556], [6.347, 8.785, 7.286], [7.56, 0.499, 0.039], [6.862, 10.583, 2.883], [4.932, 3.61, 3.674], [0.532, 7.748, 5.535], [7.764, 8.158, 0.598], [10.325, 2.514, 5.234], [5.787, 2.896, 0.762], [4.523, 5.67, 0.102], [3.857, 5.894, 2.774], [4.974, 5.941, 7.744], [8.984, 10.695, 5.208], [3.195, 2.226, 5.943], [1.52, 7.438, 3.081], [8.786, 3.179, 10.517], [5.762, 7.844, 2.145], [3.131, 7.335, 6.241], [9.005, 8.552, 9.112], [0.045, 10.14, 7.098], [9.563, 7.893, 2.542], [7.752, 5.813, 7.146], [8.774, 8.267, 6.243], [4.558, 0.883, 3.231], [3.22, 3.219, 1.223], [5.042, 1.034, 8.247], [6.842, 5.059, 1.736], [2.16, 0.064, 9.315], [1.922, 5.697, 0.702], [5.984, 6.152, 4.823], [1.417, 1.585, 3.535]], "Sn": [[1.502, 6.37, 6.916], [10.171, 1.044, 3.796], [3.033, 0.973, 7.512], [1.234, 1.986, 9.604], [9.317, 1.369, 0.618], [6.548, 1.982, 7.334], [4.782, 4.366, 1.841], [9.366, 7.007, 7.805], [6.023, 7.074, 0.352], [8.509, 4.396, 2.733], [9.519, 7.311, 0.384]]}}, "structure_relaxed_by_dft": {"cubic_cell_side_angstrom": 10.722, "positions_angstrom": {"Al": [[2.172, 5.986, 2.44], [7.334, 9.964, 6.075], [1.532, 3.836, 1.13], [9.882, 4.5, 10.375], [10.186, 9.257, 5.691], [5.974, 4.44, 4.778], [6.457, 5.25, 8.251], [5.494, 10.229, 4.083], [2.904, 6.148, 10.033]], "In": [[9.028, 4.248, 5.871], [2.825, 1.176, 2.015], [3.511, 9.575, 10.571], [3.684, 4.195, 7.303], [1.576, 3.241, 4.729], [4.372, 8.085, 7.725], [2.354, 8.941, 5.083], [0.645, 9.171, 2.199], [7.643, 8.711, 2.696], [6.011, 0.963, 1.479], [7.232, 9.675, 9.232], [9.797, 1.233, 7.132], [0.382, 9.479, 9.042]], "Mg": [[7.033, 4.021, 10.569], [4.743, 2.25, 9.862], [6.948, 7.31, 5.95], [10.57, 6.858, 3.924], [4.811, 7.266, 3.744], [4.765, 2.025, 4.787]], "O": [[2.421, 5.418, 8.504], [8.378, 2.781, 7.202], [10.385, 5.447, 6.906], [6.754, 8.9, 4.68], [3.083, 7.844, 9.523], [10.216, 0.789, 9.608], [4.161, 9.065, 4.166], [9.627, 5.32, 1.244], [4.311, 0.697, 0.328], [2.442, 9.907, 1.587], [9.611, 5.991, 9.557], [2.268, 4.8, 5.823], [5.476, 8.722, 9.948], [9.118, 2.449, 2.423], [7.527, 3.71, 4.402], [0.741, 3.874, 10.168], [6.176, 3.519, 8.779], [7.769, 0.257, 7.599], [0.328, 8.504, 0.223], [0.56, 7.587, 8.186], [9.511, 5.329, 4.128], [0.506, 9.919, 4.28], [1.341, 4.436, 2.849], [9.835, 10.718, 2.049], [0.981, 1.955, 0.901], [5.534, 3.442, 6.22], [6.999, 5.873, 9.804], [3.122, 2.658, 8.855], [1.02, 1.936, 7.602], [3.198, 9.86, 6.841], [6.063, 0.59, 5.551], [6.338, 8.766, 7.277], [7.549, 0.501, 0.034], [6.869, 10.584, 2.89], [4.914, 3.602, 3.662], [0.523, 7.743, 5.537], [7.762, 8.142, 0.595], [10.302, 2.508, 5.23], [5.779, 2.896, 0.762], [4.508, 5.671, 0.104], [3.853, 5.89, 2.767], [4.973, 5.936, 7.718], [8.968, 10.674, 5.197], [3.188, 2.207, 5.927], [1.523, 7.432, 3.094], [8.776, 3.167, 10.488], [5.749, 7.854, 2.139], [3.126, 7.323, 6.226], [8.993, 8.551, 9.093], [0.067, 10.135, 7.087], [9.551, 7.87, 2.545], [7.742, 5.805, 7.129], [8.753, 8.277, 6.237], [4.553, 0.878, 3.229], [3.199, 3.215, 1.218], [5.043, 1.024, 8.239], [6.831, 5.063, 1.727], [2.164, 0.07, 9.302], [1.909, 5.693, 0.712], [5.983, 6.14, 4.797], [1.401, 1.585, 3.521]], "Sn": [[1.5, 6.358, 6.908], [10.147, 1.039, 3.791], [3.03, 0.967, 7.505], [1.241, 1.986, 9.587], [9.311, 1.361, 0.611], [6.54, 1.967, 7.31], [4.767, 4.361, 1.83], [9.353, 7.001, 7.795], [6.015, 7.066, 0.355], [8.488, 4.384, 2.729], [9.513, 7.288, 0.4]]}}, "run_times": ["melt and quench on the learned potential PET-MAD-S 1.6 (with VASP's single points, to correct its pressure), 6 runs (97 to 100 atoms): 2,733 to 4,899 s each on 16 vCPUs (AMD EPYC).", "r²SCAN+rVV10 relaxation in VASP, 6 runs (97 to 100 atoms): 443 to 1,827 s each on 16 vCPUs (AMD EPYC).", "r²SCAN response to a field in VASP, 4 runs (100 atoms): 862 to 2,056 s each on 16 vCPUs (AMD EPYC, Intel Xeon).", "r²SCAN+rVV10 force constants in VASP, 4 runs (100 atoms): 794 to 1,162 s each on 16 vCPUs (AMD EPYC).", "r²SCAN+rVV10 elastic constants in VASP, 6 runs (97 to 100 atoms): 1,024 to 2,089 s each on 16 vCPUs (AMD EPYC, Intel Xeon).", "HSE06 levels in VASP, 4 runs (100 atoms): 214 to 396 s each on 16 vCPUs (AMD EPYC).", "r²SCAN optical spectrum in VASP, 4 runs (100 atoms): 1,398 to 2,191 s each on 16 vCPUs (AMD EPYC)."]}